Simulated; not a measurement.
{"formula": "Sr2MgPt4In3", "space_group": "P-4m2", "property": "optical response and colour of a metal", "method": {"name": "r²SCAN", "program": "dft", "known_error": "In our tests on 21 metals, its reflectance near 633 nm missed the measured one by 4 percentage points in the median, but by 19 to 28 in copper, TiN and AuAl₂, and in an earlier test by 38 in VN."}, "notes": ["The spectrum is that of independent particles, without local fields or spin–orbit coupling. The free electrons' damping isn't calculated, but taken as 0.1 eV. The transitions between bands are smeared by 0.1 eV, and their lifetimes, which would smooth peaks and dips, are left out.", "A reflectance is a flat surface's at normal incidence, and the colour is that of its mirror reflection in daylight. They and ε are means over polarisations. The film is free-standing and has that mean ε, and the sunlight is AM1.5G. The sphere is far smaller than the wavelength, and a value for a range is a mean over photon energy.", "The lowest plasmon is taken as the first energy at which ε₁ rises through zero with an ε₂ under 2, or under 5 if that zero is sharp. The strongest peak of energy loss can lie far higher. Over 8 eV ε₁ often grazes zero, so the plasmon can be many eV wide, and another zero could have counted. Its energy hasn't been tested against measurement."], "structure": {"cell": {"a": 4.631, "c": 10.77}, "sites": [["Sr", "2g", 0, 0.5, 0.2627], ["Mg", "1a", 0, 0, 0], ["Pt", "1c", 0.5, 0.5, 0.5], ["Pt", "1d", 0, 0, 0.5], ["Pt", "2g", 0, 0.5, 0.8704], ["In", "1b", 0.5, 0.5, 0], ["In", "2g", 0, 0.5, 0.6245]], "relaxed_in": "r²SCAN", "starting_structure": "a calculated one from the Alexandria database"}, "values": {"unscreened_plasma_energy_of_free_electrons_eV": 4.61, "least_unscreened_plasma_energy_over_polarisations_eV": 3.88, "polarisation_of_plasmon_and_onset": "across c", "lowest_plasmon_eV": 10.73, "interband_onset_eV": null, "reflectance_percent": {"450 nm": 45, "550 nm": 63, "633 nm": 67, "650 nm": 67}, "permittivity_at_633_nm": {"ε1": -10, "ε2": 12}, "interband_ε2": {"0.5 eV": 72, "0.75 eV": 57, "1 eV": 34, "1.25 eV": 24, "1.5 eV": 17, "2 eV": 12, "3 eV": 7.7, "5 eV": 4.6}, "plasmonic_quality_−ε1/ε2_at_633_nm": 0.81, "colour_CIELAB": {"L*": 83, "a*": -2, "b*": 15, "C*": 15}, "sunlight_absorbed_by_an_opaque_piece_percent": 33, "daylight_through_a_10_nm_film_percent": 39, "width_of_hyperbolic_range_eV": 0.0, "absorption_of_a_small_sphere_in_water_um2_per_um3": {"400 to 700 nm": 29, "700 to 1350 nm": 5.2}, "mean_interband_ε2_from_800_to_2500_nm": 39}, "ground_state": {"method": "r²SCAN", "program": "dft", "energy_above_hull_meV_per_atom": 57, "magnetic_order": "none"}, "notes_on_the_results": {"notes": ["The free electrons' plasma energy is 4.61 eV (4.9 across c and 3.9 along c). The plasmon is given for light polarised across c, where the crystal conducts best. That polarisation's ε₁ first rises through zero at 6.38 eV, but with an ε₂ of 3.0 that is too damped to count as a plasmon. With such a loss a zero counts only if its width is under a fifth of its energy, and this one's width is 4.20 eV. The lowest zero that is sharp, or has little loss, is the plasmon at 10.73 eV.", "For light polarised across c, the ε₂ of the transitions between bands is already over 1 at 0.3 eV, the lowest energy that is looked at, so no onset is given. A clear window, in which it stays under 1 just above the plasmon, is looked for only where the plasmon lies under 5 eV.", "At 633 nm, by axis, ε is −8.2 + 14i across c and −14 + 10i along c. Depending on the polarisation, it reflects 62% across c and 75% along c, a contrast of 13 points.", "The absorption of a small sphere of it in water has no strong, clear peak between 0.5 and 5 eV, but rises to 78 μm² per μm³ by 5 eV. The sphere's plasmon needs ε₁ near −3.5 and a small ε₂.", "From 3.97 eV to 4.67 eV, ε₁ is negative for one polarisation and positive for another, and that is the widest of several such stretches. But to count as hyperbolic it has to be larger in size than ε₂ in both, and no such range is 0.05 eV wide. Within that stretch it comes nearest at 4.20 eV, where ε is −1.5 + 4.1i across c and 0.99 + 5.1i along c."]}, "run_times": {"this_property": ["r²SCAN single point with independent-particle optics (10 atoms, 256 k-points, 128-point k-mesh for the optics, 170 bands, k·p interpolation between the k-points): 2.7 min on 4 vCPUs (AMD EPYC)."]}}